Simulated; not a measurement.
{"series": "β-Hydride elimination from iBu in Ge(iBu)Z3, in the gas", "what_changes": "the ligand Z, which stays", "about": "These values are gathered from the members' own records, and the series may have further members that aren't given here. A pair of members is compared in the methods that have both. The methods disagree on it if two put it in opposite orders, each by more than any stated margin, and it's otherwise too close to tell if one is within that margin. Signs are counted likewise. A percentage is null where the mean size is within the margin. Agreement between methods doesn't show that they're right.", "quantities": [{"quantity": "the reaction's enthalpy at 298 K, in kJ/mol", "methods_and_checks": ["Single points, in Gaussian bases, on PBE0-D3(BJ) structures, with shared vibrational and spin–orbit terms. CCSD(T) is in a triple-zeta basis, with MP2's correction to quadruple zeta. A member may never have been made. The check that follows covers only the members that are marked as within it. On 16 measured enthalpies of reductive elimination (of H2, CH4, SiH4 or a halogen, mostly from groups 13 and 14), ωB97M-V is off by a mean of 11 kJ/mol (3.7%), and passes the marks that were set beforehand."], "members": [{"member": "GeH3(iBu) (Z = H)", "ωB97M-V": 89.4, "PBE0-D3(BJ)": 97.9, "r²SCAN-D4": 88.1, "ωB97M(2)": 92.0, "CCSD(T)": 90.4}, {"member": "GeMe3(iBu) (Z = Me)", "ωB97M-V": 95.8, "PBE0-D3(BJ)": 102.5, "r²SCAN-D4": 93.1, "ωB97M(2)": 97.7, "CCSD(T)": 96.8}, {"member": "Ge(iBu)4 (Z = iBu, isobutyl)", "ωB97M-V": 101.9, "PBE0-D3(BJ)": 106.7, "r²SCAN-D4": 96.5, "ωB97M(2)": 102.7}, {"member": "Ge(iBu)Cl3 (Z = Cl)", "ωB97M-V": 123.4, "PBE0-D3(BJ)": 131.7, "r²SCAN-D4": 122.9, "ωB97M(2)": 126.4, "CCSD(T)": 124.4}], "agreement": {"margin": 4.0, "all methods": {"on_each_member's_sign": {"agree": 4, "disagree": 0}, "on_each_pair's_order": {"agree": 5, "disagree": 0, "too_close_to_tell": 1}}, "PBE0-D3(BJ) against ωB97M-V": {"on_each_member's_sign": {"agree": 4, "disagree": 0}, "on_each_pair's_order": {"agree": 6, "disagree": 0}, "mean_difference": 7.07, "mean_absolute_difference_as_percent_of_the_mean_size": 6.9, "mean_absolute_difference_in_changes_between_members_as_percent_of_their_mean_size": 11.7}, "r²SCAN-D4 against ωB97M-V": {"on_each_member's_sign": {"agree": 4, "disagree": 0}, "on_each_pair's_order": {"agree": 5, "disagree": 0, "too_close_to_tell": 1}, "mean_difference": -2.48, "mean_absolute_difference_as_percent_of_the_mean_size": 2.4, "mean_absolute_difference_in_changes_between_members_as_percent_of_their_mean_size": 14.9}, "ωB97M(2) against ωB97M-V": {"on_each_member's_sign": {"agree": 4, "disagree": 0}, "on_each_pair's_order": {"agree": 6, "disagree": 0}, "mean_difference": 2.07, "mean_absolute_difference_as_percent_of_the_mean_size": 2.0, "mean_absolute_difference_in_changes_between_members_as_percent_of_their_mean_size": 6.8}, "CCSD(T) against ωB97M-V": {"on_each_member's_sign": {"agree": 3, "disagree": 0}, "on_each_pair's_order": {"agree": 3, "disagree": 0}, "mean_difference": 1.0, "mean_absolute_difference_as_percent_of_the_mean_size": 1.0, "mean_absolute_difference_in_changes_between_members_as_percent_of_their_mean_size": 0.0}}}, {"quantity": "the saddle point's enthalpy over the separate reactants at 298 K, in kJ/mol", "methods_and_checks": ["Single points, in Gaussian bases, on PBE0-D3(BJ) structures, with shared vibrational and spin–orbit terms. CCSD(T) is in a triple-zeta basis, with MP2's correction to quadruple zeta. A member may never have been made. The check that follows covers only the members that are marked as within it. A check on 9 measured activation energies (of β-hydride elimination from alkyls of B, Al and Ga, and of the decay of SiH4, Si2H6 and GeH4) missed its marks, as only 5 gave a saddle in PBE0. With ωB97M-V added for such saddles, 9 of the same cases give one, and ωB97M-V is off by a mean of 10 kJ/mol (6.3%), and most on Si2H6, whose saddle lies under its products. Its changes between like molecules are 83% off, and too few are clear for a verdict."], "members": [{"member": "GeH3(iBu) (Z = H)", "PBE0-D3(BJ)": 356.5, "r²SCAN-D4": 347.4, "ωB97M(2)": 376.1, "CCSD(T)": 376.7}, {"member": "GeMe3(iBu) (Z = Me)", "ωB97M-V": 355.8, "PBE0-D3(BJ)": 345.3, "r²SCAN-D4": 332.9, "ωB97M(2)": 361.0, "CCSD(T)": 361.1}, {"member": "Ge(iBu)4 (Z = iBu, isobutyl)", "ωB97M-V": 352.4, "PBE0-D3(BJ)": 340.6, "r²SCAN-D4": 330.8, "ωB97M(2)": 355.4}, {"member": "Ge(iBu)Cl3 (Z = Cl)", "ωB97M-V": 300.7, "PBE0-D3(BJ)": 290.5, "r²SCAN-D4": 278.1, "ωB97M(2)": 308.2, "CCSD(T)": 311.3}]}]}